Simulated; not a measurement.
{"formula": "Fr2RuO2F4", "space_group": "C2/m", "property": "Mössbauer parameters", "of": {"nucleus": "99Ru"}, "method": {"name": "r²SCAN", "program": "dft", "known_error": "In our tests its isomer shifts missed 11 measured ones by 0.06 mm/s on average, of a range of 1.9."}, "notes": ["The parameters are for atoms at rest. Velocities are for the γ ray of 89.4 keV. The coupling is eQVzz, for the excited level's tabulated quadrupole moment Q of +231 mb (Stone, IAEA, INDC(NDS)-0833, 2021).", "The isomer shift is against Ru metal, from the density at the nucleus by a straight line that is fitted to the measured shifts of 11 sites. Four of those are complex ions, which we calculated in salts of our own choice. We haven't compared this nucleus's calculated couplings with measured ones.", "The values leave out spin–orbit coupling.", "The remaining notes are on the crystal's structure and ground state.", "Nearly all the compounds of Fr from which the hull is built are copies of like elements' compounds, so a missing competing phase is likelier than usual.", "The gap in r²SCAN is typically 20 to 30% too narrow, by our tests."], "structure": {"cell": {"a": 10.9, "b": 6.446, "c": 5.065, "beta": 89.89}, "sites": [["Fr", "4i", 0.3373, 0, 0.7036], ["Ru", "2a", 0, 0, 0], ["O", "4i", 0.1223, 0, 0.2127], ["F", "8j", 0.0806, 0.2225, 0.7938]], "relaxed_in": "r²SCAN", "starting_structure": "a guess, made by putting other elements into another crystal's structure, with its cell estimated from like compounds, by learned potentials and a fit to DFT's volumes"}, "values": {"sites": {"Ru": {"isomer_shift_mm_per_s": 0.12, "quadrupole_coupling_mm_per_s": -0.97, "Vzz_1e21_V_per_m2": -12.5, "asymmetry": 0.03, "Vzz_axis": "towards a neighbouring O"}}}, "ground_state": {"method": "r²SCAN", "program": "dft", "energy_above_hull_meV_per_atom": 0, "magnetic_order": "none"}, "notes_on_the_results": {"notes": ["By Löwdin's projections, Ru's d orbitals hold 5.84 electrons, and dxy + dx²−y² − (dxz + dyz)/2 − dz² is +0.72, with z along the axis of Vzz. These counts move charge from anions to cations, so they compare only between sites with like neighbours, and to about 0.03 electron. A positive imbalance makes Vzz more positive, but uneven p orbitals, which aren't counted, often outweigh it."]}, "run_times": {"this_property": ["r²SCAN single point with electric field gradients (9 atoms, 216 k-points): 23 s on 4 vCPUs (Intel Xeon).", "r²SCAN single point (9 atoms, 216 k-points): 29 s on 4 vCPUs (Intel Xeon).", "Together these used 3.5 vCPU-minutes."]}}